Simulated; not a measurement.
{"formula": "CaPd2SbH", "space_group": "Cmcm", "property": "electric field gradients and quadrupole couplings", "method": {"name": "r²SCAN", "program": "our DFT code", "known_error": "In our tests on 74 crystals, 83 quadrupole couplings of various elements lay typically 10% from the measured ones, and within 25% four times in five, though small ones can be far off."}, "notes": ["The gradients are for atoms at rest. Vzz is the tensor's principal value of largest size. A coupling is the size of eQVzz/h, for the isotope's tabulated quadrupole moment Q (Stone, IAEA, INDC(NDS)-0833, 2021).", "Spin–orbit coupling is left out, which can move the gradients at and beside Sb. In our tests it moved some heavy elements' by next to nothing, and Bi's in Bi₂Se₃ by over half.", "The gradient at Pd is what is left of large parts that cancel. In our repeats of gradients over 0.3 × 10²¹ V/m² that passed our other checks, our DFT code's and VASP's sizes differed by over a quarter at 3 of 36 sites of Pd and 12 of 55 of Pt.", "Our tests had no ²H."], "caution": "Some of these results are doubtful; see the notes after them.", "structure": {"cell": {"a": 4.1, "b": 11.364, "c": 7.507}, "sites": [["Ca", "4c", 0, 0.452, 0.25], ["Pd", "8f", 0, 0.1508, 0.0536], ["Sb", "4c", 0, 0.7308, 0.25], ["H", "4a", 0, 0, 0]], "relaxed_in": "r²SCAN", "starting_structure": "a calculated one from the Alexandria database"}, "values": {"sites": {"Ca": {"Vzz_1e21_V_per_m2": 0.73, "asymmetry": 0.07, "isotope": "43Ca", "quadrupole_coupling_size_MHz": 0.716, "highest_NQR_line_MHz": 0.153}, "Pd": {"Vzz_1e21_V_per_m2": -4.66, "asymmetry": 0.56, "isotope": "105Pd", "quadrupole_coupling_size_MHz": 74.4, "highest_NQR_line_MHz": 21.2}, "Sb": {"Vzz_1e21_V_per_m2": 2.56, "asymmetry": 0.6, "Vzz_axis": "along a", "isotope": "121Sb", "quadrupole_coupling_size_MHz": 33.6, "highest_NQR_line_MHz": 9.49}, "H": {"Vzz_1e21_V_per_m2": 0.99, "asymmetry": 0.01, "isotope": "2H", "quadrupole_coupling_size_MHz": 0.069, "highest_NQR_line_MHz": 0.052}}}, "ground_state": {"method": "r²SCAN", "program": "our DFT code", "energy_above_hull_meV_per_atom": 7, "magnetic_order": "none"}, "notes_on_the_results": {"notes": ["By Löwdin's projections, Sb's p orbital along the axis of Vzz holds 1.19 electrons, and the two across it 1.24 each on average. These counts move charge from anions to cations, so they compare only between sites with like neighbours, and to about 0.03 electron. In our tests an imbalance of under 0.2 electron followed the gradient poorly.", "At Ca, Pd and H, a coarser mesh of k-points may change the gradient by up to a quarter, or by 0.04 × 10²¹ V/m² where it is small."]}, "run_times": {"this_property": ["Our DFT code, r²SCAN single point with electric field gradients, 2 runs (10 atoms): 16 s (1,080 k-points) and 37 s (2,240 k-points) on 16 vCPUs (Intel Xeon).", "Our DFT code, r²SCAN single point (10 atoms, 540 k-points): 41 s on 4 vCPUs (Intel Xeon).", "Together these used 17 vCPU-minutes."]}}